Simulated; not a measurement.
{"formula": "TiTa5C3", "space_group": "C2/m", "property": "Bader charges", "method": {"name": "r²SCAN, with Bader's analysis of the density", "program": "our DFT code", "known_error": "In our tests on over 100 crystals, our DFT code's and VASP's mean charges of an element differed by 0.01 e in the median, and by about 0.3 e at most, in perchlorates, where our DFT code's match a calculation with all the electrons."}, "notes": ["Sites are numbered by element in the order of the structure's list, and are given only where an element's atoms differ by 0.05 e or more.", "A Bader charge is not an oxidation state: in a salt it's usually smaller, and in an alloy it also counts how the atoms share the space.", "Our own script averages the atoms' charges, and gives any maximum of the density on a bond between two like atoms of a non-metal or metalloid to those atoms.", "Electrons between the atoms, as in an electride, count as an atom's unless the density has a maximum there.", "The values leave out spin–orbit coupling."], "values": {"mean_charges_e": {"Ti": 1.43, "Ta": 1.02, "C": -2.18}, "charges_of_unlike_sites_e": {"Ta1": 1.02, "Ta2": 1.08, "Ta3": 0.97, "Ta4": 1.02}, "mean_basin_volumes_Å3": {"Ti": 10.0, "Ta": 15.8, "C": 11.8}}, "structure": {"cell": {"a": 9.599, "b": 7.268, "c": 7.878, "beta": 114.99}, "sites": [["Ti", "4i", 0.0986, 0, 0.303], ["Ta", "4g", 0, 0.2934, 0], ["Ta", "4i", 0.234, 0, 0.0312], ["Ta", "4i", 0.4313, 0, 0.6361], ["Ta", "8j", 0.1647, 0.2055, 0.6649], ["C", "2a", 0, 0, 0], ["C", "2c", 0, 0, 0.5], ["C", "4i", 0.3308, 0, 0.3342], ["C", "4i", 0.3327, 0, 0.8333]], "relaxed_in": "r²SCAN", "starting_structure": "a calculated one from the Alexandria database"}, "ground_state": {"method": "r²SCAN", "program": "our DFT code", "energy_above_hull_meV_per_atom": 115, "magnetic_order": "none"}, "run_times": {"this_property": ["Our DFT code, r²SCAN single point with Bader charges (18 atoms, 384 k-points): 37 s on 16 vCPUs (AMD EPYC)."]}}